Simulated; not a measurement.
{"material": "amorphous SiO₂/largely crystalline HfO₂ with an oxide layer of 75% Bi and 25% La", "family": "dipole layers between amorphous silica and largely crystalline hafnia", "design": {"dopant": "La", "codopant": "Bi", "share": 75}, "added_cations_1e14_per_cm2": {"Bi": 5.44, "La": 1.81}, "method": "Learned potentials made this structure. NEP89 quenched the two films, and PET-MAD relaxed them, and then, with every mass set to 25 u, melted the middle of the stack at 5000 K, held it at 3200 K for 4.5 ps, cooled it to 1400 K in 9 ps and then to 100 K, and relaxed it. r²SCAN at 500 eV (PAW, Γ point, dipole correction) then relaxed it for up to 12 steps, towards 0.12 eV/Å. Atoms tagged 0 stayed where the potentials put them, and those tagged 2 moved as one body. The undoped stacks' and crystalline oxides' values were calculated beforehand in the DFT code, with the same PAW files. A threshold shift is the vacuum step of a blank, which is the same stack with a layer of HfO₂, less this stack's.", "check_against_measurements": "This method missed its check: for six elements, differences between mean shifts were 0.32 V off, where 0.25 was allowed and predicting no change gives 0.44. That supports a large change's direction, and not its size. The other quantities are unchecked. No measured shift was compared for Bi.", "limits": "There is no silicon channel, gate metal or fixed charge, and the layer was put at the interface by hand. The potentials have no explicit long-range electrostatics. PET-MAD's energies favour large dipoles more than r²SCAN's do, so it probably exaggerates differences between layers. The slab's free faces can set its gap. The melt's height is fixed by an assumed volume for each oxide, which the added thickness mostly repeats.", "note": "This is one small glass. Its step scatters from glass to glass by 0.6 to 1.2 V, depending on the layer, so only the mean of many is a prediction. A state's shares are as the DFT code divides it among the atoms, and another division would give other shares.", "zero_of_the_shifts": "The blank only adds HfO₂ to HfO₂, which should shift nothing, yet its vacuum step lies 0.26 ± 0.05 V from that of the stack with no layer, for an unknown cause. So the zero of these shifts is unsure by about that much, and those from the blank were mostly more negative than the measured ones.", "threshold_shift_of_all_cells_V": {"mean": -0.705, "standard_error": 0.06, "cells": 126, "mean_from_the_stack_with_no_layer": -0.448}, "r2SCAN": {"vacuum_step_hafnia_less_silica_eV": -0.95, "slab_gap_eV": 3.736, "highest_filled_state_shares": {"Si": 0.0, "O": 0.94, "Hf": 0.05, "Bi": 0.0, "La": 0.0}, "lowest_empty_state_shares": {"Si": 0.02, "O": 0.46, "Hf": 0.07, "Bi": 0.46, "La": 0.0}, "threshold_shift_V": -0.21, "largest_force_left_eV_per_angstrom": 0.075, "dopants": {"Bi": {"effective_coordination_number": 3.71, "oxygen_bond_angstrom": 2.211, "share_of_its_oxygens_on_Si": 0.17, "share_of_its_oxygens_on_Hf": 0.89}, "La": {"effective_coordination_number": 5.86, "oxygen_bond_angstrom": 2.481, "share_of_its_oxygens_on_Si": 0.0, "share_of_its_oxygens_on_Hf": 1.0}}, "Si_O_Si_bridges": 44, "oxygens_on_one_Si": 8, "O_O_bonds": 0}, "structure_from_the_learned_potentials": {"cell_angstrom": [10.5, 10.5, 30.0], "elements": "Si Si O O Si O Si O Si Si O O O O O O Si O O Si O O Si O O O O O Si O O O O Si O O Si Si O O Si O Si Si O O Si Si O O O O O O Si O O O O O O O Si O O Si O Si Si O O Si O O O O O O Hf O Hf O O O Hf O O O O O O O Hf O O Hf O O O Hf O Hf Hf Hf Hf O Hf O Hf Hf O Hf O O O O O Hf O O Hf Hf O O Hf Hf O O O O O O O O O Hf Hf O O O Hf O Hf Hf O O Bi La O O Bi O O Bi Bi O O Bi O O Bi O La O", "tags": "01010000111000011101111001001111111001100001110001010110001110011110111022211112211121111122122211112122122121122121211221212111121112221121111211111111111111111111", "positions_angstrom": [[4.026, 0.804, 6.253], [6.365, 2.006, 12.66], [7.85, 9.579, 5.407], [8.068, 6.083, 10.109], [6.425, 9.243, 6.164], [7.815, 1.216, 8.62], [9.622, 6.257, 6.082], [5.628, 2.714, 8.9], [5.07, 8.926, 10.021], [2.593, 2.746, 10.807], [3.517, 6.06, 11.28], [0.784, 2.546, 5.562], [5.471, 4.987, 5.613], [0.204, 5.222, 5.382], [9.85, 6.064, 7.701], [6.207, 7.801, 9.728], [6.391, 1.43, 9.561], [1.912, 9.884, 9.568], [6.724, 6.075, 7.674], [6.694, 6.338, 9.274], [10.249, 4.325, 9.692], [3.81, 3.656, 10.367], [10.453, 4.079, 11.287], [9.876, 7.841, 5.735], [8.093, 5.905, 5.572], [4.848, 9.006, 11.624], [2.8, 4.302, 5.501], [1.184, 4.244, 7.574], [8.502, 6.236, 11.681], [5.452, 0.027, 9.669], [1.626, 6.265, 9.299], [2.104, 1.935, 9.494], [5.797, 3.468, 13.122], [4.788, 4.035, 9.169], [5.672, 5.211, 9.817], [3.598, 0.368, 7.786], [8.024, 10.09, 8.53], [2.729, 7.038, 10.286], [8.968, 10.355, 12.487], [4.524, 2.376, 6.097], [1.084, 0.961, 5.865], [5.212, 10.276, 5.78], [9.383, 9.387, 5.976], [8.854, 9.227, 11.372], [7.749, 2.014, 13.543], [3.124, 1.725, 11.956], [1.238, 4.073, 5.963], [2.177, 0.593, 8.575], [4.113, 4.438, 7.754], [0.077, 8.125, 15.396], [6.049, 7.687, 5.766], [3.756, 8.065, 9.463], [2.629, 0.649, 5.384], [7.963, 9.631, 10.076], [4.851, 9.721, 13.071], [6.734, 9.429, 7.767], [9.28, 9.691, 7.582], [1.032, 0.646, 7.453], [6.711, 1.893, 11.075], [1.537, 3.763, 11.48], [1.957, 8.007, 11.352], [10.432, 10.447, 5.284], [4.257, 4.004, 6.196], [10.218, 8.921, 10.566], [7.562, 5.44, 12.722], [1.205, 9.336, 10.893], [1.174, 10.477, 12.044], [0.467, 5.274, 8.594], [2.322, 0.71, 12.94], [8.427, 7.811, 12.052], [3.754, 4.364, 17.082], [6.55, 6.152, 6.08], [5.389, 9.827, 23.905], [7.854, 8.408, 22.562], [2.839, 9.951, 24.018], [7.552, 2.78, 20.089], [8.879, 5.641, 15.281], [0.016, 0.849, 21.997], [9.754, 1.391, 13.556], [10.362, 9.978, 24.061], [9.69, 1.404, 23.708], [9.692, 3.126, 14.796], [0.124, 8.238, 21.995], [3.98, 6.256, 19.08], [9.457, 4.741, 23.575], [10.142, 1.624, 19.193], [9.669, 0.53, 15.425], [7.322, 5.962, 20.414], [3.326, 10.107, 13.524], [10.435, 5.162, 21.783], [2.95, 6.608, 23.946], [7.878, 4.556, 22.391], [3.692, 6.264, 16.416], [0.454, 3.067, 23.854], [8.323, 6.434, 24.036], [6.61, 10.012, 22.335], [6.349, 4.695, 18.072], [8.42, 0.217, 17.79], [6.083, 1.668, 17.98], [5.458, 3.155, 16.914], [5.418, 1.352, 22.099], [7.762, 9.274, 18.885], [4.093, 8.29, 23.456], [1.783, 3.063, 22.329], [9.771, 9.43, 16.6], [2.606, 8.317, 22.042], [1.495, 10.014, 22.412], [7.786, 8.541, 16.574], [4.145, 1.104, 23.709], [8.917, 1.252, 20.626], [4.182, 2.086, 15.753], [9.516, 8.083, 23.613], [0.263, 6.494, 23.917], [5.275, 5.136, 21.891], [2.684, 4.855, 22.101], [9.702, 2.888, 12.038], [5.671, 1.794, 24.716], [1.689, 1.162, 19.07], [6.888, 0.133, 20.346], [8.541, 3.014, 24.417], [6.819, 6.382, 22.518], [8.785, 4.374, 20.451], [7.929, 0.924, 22.987], [9.483, 2.882, 21.725], [4.213, 4.991, 23.61], [5.369, 1.583, 19.823], [4.604, 3.385, 19.779], [1.404, 1.491, 14.005], [5.922, 8.506, 18.656], [3.37, 3.068, 23.779], [9.306, 7.961, 18.43], [0.719, 9.786, 18.009], [5.744, 6.79, 16.185], [5.442, 6.82, 23.892], [2.623, 1.199, 22.187], [1.577, 6.518, 22.347], [7.996, 4.005, 14.152], [3.603, 8.179, 17.112], [5.902, 4.347, 24.396], [1.752, 2.846, 20.254], [5.456, 5.139, 19.777], [3.708, 0.694, 19.226], [0.277, 8.568, 19.712], [6.731, 2.861, 23.477], [5.421, 8.601, 14.067], [9.156, 9.663, 20.352], [0.445, 6.221, 14.849], [1.647, 4.831, 18.906], [7.092, 3.568, 15.837], [1.329, 6.864, 20.077], [2.382, 3.038, 15.568], [3.545, 5.858, 14.474], [5.621, 0.636, 13.083], [3.903, 8.428, 19.3], [5.622, 8.998, 16.188], [1.445, 2.349, 17.359], [1.602, 5.879, 16.64], [4.888, 5.754, 12.824], [9.771, 4.449, 18.724], [5.335, 8.378, 21.749], [7.732, 6.314, 17.046], [1.537, 10.026, 20.359], [9.206, 2.389, 17.132], [9.993, 5.551, 11.911]]}, "structure_after_r2SCAN": {"cell_angstrom": [10.5, 10.5, 30.0], "elements": "Si Si O O Si O Si O Si Si O O O O O O Si O O Si O O Si O O O O O Si O O O O Si O O Si Si O O Si O Si Si O O Si Si O O O O O O Si O O O O O O O Si O O Si O Si Si O O Si O O O O O O Hf O Hf O O O Hf O O O O O O O Hf O O Hf O O O Hf O Hf Hf Hf Hf O Hf O Hf Hf O Hf O O O O O Hf O O Hf Hf O O Hf Hf O O O O O O O O O Hf Hf O O O Hf O Hf Hf O O Bi La O O Bi O O Bi Bi O O Bi O O Bi O La O", "tags": "01010000111000011101111001001111111001100001110001010110001110011110111022211112211121111122122211112122122121122121211221212111121112221121111211111111111111111111", "positions_angstrom": [[4.026, 0.804, 6.253], [6.282, 1.831, 12.663], [7.85, 9.579, 5.407], [8.053, 6.108, 10.049], [6.425, 9.243, 6.164], [7.815, 1.216, 8.62], [9.622, 6.257, 6.082], [5.628, 2.714, 8.9], [4.996, 8.931, 9.886], [2.554, 2.762, 10.817], [3.568, 6.161, 11.279], [0.784, 2.546, 5.562], [5.471, 4.987, 5.613], [0.204, 5.222, 5.382], [9.85, 6.064, 7.701], [6.151, 7.803, 9.725], [6.369, 1.406, 9.532], [1.87, 9.842, 9.498], [6.724, 6.075, 7.674], [6.654, 6.34, 9.264], [10.223, 4.316, 9.664], [3.733, 3.696, 10.332], [10.366, 4.043, 11.257], [9.876, 7.841, 5.735], [8.093, 5.905, 5.572], [4.6, 9.095, 11.443], [2.8, 4.302, 5.501], [1.184, 4.244, 7.574], [8.399, 6.195, 11.638], [5.423, 0.015, 9.562], [1.62, 6.239, 9.314], [2.085, 1.905, 9.523], [5.778, 3.289, 13.126], [4.773, 4.033, 9.176], [5.652, 5.208, 9.805], [3.598, 0.368, 7.786], [8.024, 10.09, 8.53], [2.726, 7.06, 10.245], [8.949, 10.286, 12.462], [4.524, 2.376, 6.097], [1.084, 0.961, 5.865], [5.212, 10.276, 5.78], [9.383, 9.387, 5.976], [8.821, 9.162, 11.352], [7.659, 1.849, 13.544], [3.092, 1.762, 11.987], [1.238, 4.073, 5.963], [2.177, 0.593, 8.575], [4.113, 4.438, 7.754], [-0.35, 8.091, 15.232], [6.049, 7.687, 5.766], [3.71, 8.037, 9.315], [2.629, 0.649, 5.384], [7.946, 9.606, 10.062], [4.648, 9.642, 12.936], [6.734, 9.429, 7.767], [9.28, 9.691, 7.582], [1.032, 0.646, 7.453], [6.64, 1.74, 11.083], [1.449, 3.729, 11.496], [1.954, 8.029, 11.31], [10.432, 10.447, 5.284], [4.257, 4.004, 6.196], [10.19, 8.852, 10.561], [7.388, 5.4, 12.589], [1.168, 9.331, 10.836], [1.138, 10.522, 11.93], [0.467, 5.274, 8.594], [2.229, 0.734, 12.902], [8.366, 7.765, 12.047], [3.357, 4.329, 16.897], [6.55, 6.152, 6.08], [4.84, 9.819, 23.715], [7.306, 8.4, 22.372], [2.291, 9.942, 23.828], [7.004, 2.744, 19.916], [8.477, 5.623, 15.16], [-0.525, 0.844, 21.807], [9.641, 1.374, 13.479], [9.814, 9.97, 23.871], [9.142, 1.396, 23.518], [9.478, 3.155, 14.679], [-0.43, 8.222, 21.801], [3.497, 6.276, 18.789], [8.909, 4.733, 23.385], [9.658, 1.562, 19.019], [9.474, 0.536, 15.351], [6.774, 5.959, 20.222], [3.187, 10.093, 13.5], [9.88, 5.15, 21.586], [2.402, 6.6, 23.756], [7.33, 4.548, 22.201], [3.194, 6.311, 16.436], [-0.094, 3.059, 23.665], [7.775, 6.425, 23.846], [6.062, 10.004, 22.145], [5.873, 4.645, 17.919], [7.934, 0.183, 17.567], [5.522, 1.66, 17.77], [5.084, 3.151, 16.645], [4.87, 1.344, 21.909], [7.279, 9.272, 18.682], [3.545, 8.282, 23.266], [1.235, 3.055, 22.139], [9.342, 9.394, 16.427], [2.058, 8.309, 21.852], [0.947, 10.006, 22.222], [7.33, 8.482, 16.398], [3.597, 1.096, 23.519], [8.394, 1.228, 20.44], [3.805, 2.169, 15.432], [8.967, 8.075, 23.423], [-0.285, 6.485, 23.727], [4.718, 5.155, 21.691], [2.136, 4.847, 21.912], [9.574, 2.84, 11.942], [5.123, 1.786, 24.527], [1.193, 1.136, 18.899], [6.382, 0.119, 20.152], [7.993, 3.005, 24.227], [6.271, 6.374, 22.329], [8.224, 4.355, 20.269], [7.381, 0.915, 22.797], [8.941, 2.874, 21.535], [3.665, 4.983, 23.42], [4.875, 1.593, 19.634], [4.069, 3.372, 19.685], [1.252, 1.469, 13.946], [5.397, 8.618, 18.397], [2.821, 3.06, 23.59], [8.813, 7.92, 18.266], [0.263, 9.717, 17.844], [5.265, 6.743, 16.056], [4.894, 6.812, 23.703], [2.075, 1.191, 21.998], [1.028, 6.51, 22.158], [7.692, 3.927, 13.992], [3.135, 8.277, 16.968], [5.353, 4.338, 24.207], [1.23, 2.802, 20.08], [4.918, 5.123, 19.57], [3.228, 0.609, 19.082], [-0.231, 8.532, 19.546], [6.182, 2.853, 23.287], [5.079, 8.339, 13.802], [8.654, 9.657, 20.148], [0.062, 6.178, 14.742], [1.131, 4.792, 18.795], [6.839, 3.528, 15.748], [0.83, 6.837, 19.924], [1.988, 3.115, 15.434], [3.003, 6.098, 14.45], [5.578, 0.437, 13.12], [3.393, 8.528, 19.16], [5.177, 8.929, 16.062], [1.047, 2.356, 17.225], [1.137, 5.887, 16.612], [4.614, 6.164, 13.081], [9.253, 4.421, 18.562], [4.769, 8.4, 21.528], [7.339, 6.255, 16.899], [1.025, 10.001, 20.182], [8.836, 2.373, 16.933], [9.882, 5.499, 11.903]]}, "run_times": ["melt and quench of 2 cells with the learned potential PET-MAD, 64 runs (164 atoms): 2,636 to 8,797 s each on 4 vCPUs (AMD EPYC, Intel Xeon).", "r²SCAN relaxation, 127 runs (164 atoms): 116 to 1,249 s each on 16 vCPUs (AMD EPYC, Intel Xeon).", "HSE06 single point, 4 runs (164 atoms): 659 to 1,110 s each on 16 vCPUs (Intel Xeon)."]}